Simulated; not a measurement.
{"formula": "Sr4As2O", "space_group": "I4/mmm", "property": "point defect", "of": {"defect": "Sr vacancy", "site": ["Sr", "4c", 0, 0.5, 0]}, "method": {"name": "HSE06 supercell at one k-point, with the atoms held where r²SCAN+rVV10 left them after a search in PBEsol, and corrected for its size", "program": "VASP 6.6.1, with our DFT code for the band gap and the permittivities, and pydefect 0.10.1 for the correction", "known_error": "This sort of defect wasn't checked systematically, but donors' levels deeper than 0.1 eV were 0.3 eV from measured ones on average, and anion vacancies' 0.5 eV; it binds localised holes less deeply than our study in r²SCAN, by up to 2 eV in the widest gaps."}, "notes": ["Charges from +2 to −2 were calculated, in a supercell of 56 atoms whose images lie 9.7 Å apart. There, at one mean-value k-point, away from Γ, VASP relaxed 21 defect structures with PBEsol, and then, with r²SCAN+rVV10, the best at each charge that the defect held. A relaxation stops, often at its first step in the second functional, once it is predicted to gain under 4 meV more in the first or 8 meV in the second, and that gain is counted. One that runs out of steps may have up to 50 meV left. The size correction (after Kumagai and Oba) uses a static permittivity of 25 to 44 by axis. Of two sites it is on the one that is lowest at a charge of −2, by 0.17 eV in PBEsol. Its other charges were started only there, and on another site its levels may differ.", "At a charge of 0 or above, the vacancy's holes can bond the anions around it in many ways. So further starting structures brought those anions together, or moved one towards the empty site. The most promising new structures, if any, were also relaxed in r²SCAN+rVV10, and count where it finds them clearly lower. A still lower one isn't ruled out.", "The remaining notes are on the crystal's structure and ground state.", "The gap in r²SCAN+rVV10 is typically 20 to 30% too narrow, by our tests."], "caution": "Some of these results are doubtful; see the notes after them.", "values": {"host_band_gap_eV": 1.83, "stable_charges": null, "transition_levels": [{"charges": "0/-1", "above_valence_band_eV": null, "below_conduction_band_eV": null}, {"charges": "-1/-2", "above_valence_band_eV": null, "below_conduction_band_eV": null}]}, "structure": {"cell": {"a": 4.827, "c": 16.284}, "sites": [["Sr", "4c", 0, 0.5, 0], ["Sr", "4e", 0, 0, 0.1731], ["As", "4e", 0, 0, 0.364], ["O", "2a", 0, 0, 0]], "relaxed_in": "r²SCAN+rVV10", "starting_structure": "a calculated one from the Materials Project"}, "ground_state": {"method": "r²SCAN+rVV10", "program": "our DFT code", "energy_above_hull_meV_per_atom": 0, "magnetic_order": "none"}, "notes_on_the_results": {"notes": ["VASP then ran HSE06 on three of the defect's structures and on the perfect cell, with the atoms held. Those are the states that were stable in r²SCAN or might become so, and the hybrid hasn't tested any other charge. The valence-band top is the perfect cell's highest level, moved by r²SCAN's step from its k-point to the true top, and the gap of 1.8 eV is HSE06's by our DFT code.", "As the Fermi level rises through the gap, the defect's charge seems to go from 0 to −1, then −2. (0/−1) isn't settled: at a charge of 0, a further hole may well be held like the one before it, but this method can't show by how much. (−1/−2) isn't settled: at a charge of −1, the study in r²SCAN, with self-interaction taken out, traps its hole, and the hybrid binds it less than that study does, and by under 0.6 eV if at all, on a structure from that study. It isn't known whether the defect can turn positive.", "Counting from the valence-band top, the study from r²SCAN+rVV10's energies, in the same gap, has (0/−1) not settled; (−1/−2) at 0.42 eV. That study's energy at a charge of −1 isn't plain r²SCAN's, whose self-interaction tends to spread a carrier. The trapped hole's energy is taken from its orbital, as calculated in the same structure without that carrier.", "At a charge of −2, its 2 nearest O (at first 2.41 Å away) move about 0.05 Å outwards.", "With self-interaction taken out, the study in r²SCAN traps a hole 0.42 eV from the valence-band top, at a charge of −1. Methods can differ by half an eV or more on such a carrier, even on one structure.", "These further numbers aren't settled. A state at a charge of −1 isn't counted, since a carrier is bound less than in r²SCAN with its self-interaction taken out. If it is counted, then by HSE06's own states, at −1 and −2, (−1/−2) lies 0.23 eV above the valence-band top. At a charge of −1 another structure lies 0.01 eV lower, but there a carrier has a wide orbital, which in so small a cell gains too much by exchange with itself."]}, "run_times": {"this_property": ["Our DFT code, r²SCAN single point, 2 runs (7 atoms): 6 s (75 k-points) and 7 s (243 k-points) on 4 vCPUs (AMD EPYC).", "Our DFT code, r²SCAN single point with band energies, 2 runs (7 atoms, 75 k-points): 6 s (bands at 6 k-points) and 13 s (bands at 39 k-points) on 4 vCPUs (AMD EPYC).", "Our DFT code, HSE06 single point with band energies (7 atoms, 75 k-points, bands at 1 k-point): 24 s on 16 vCPUs (AMD EPYC).", "Our DFT code, r²SCAN single point with band energies (7 atoms, 147 k-points, bands at 4 k-points): 8 s on 4 vCPUs (AMD EPYC).", "Our DFT code, r²SCAN DFPT Γ-point phonons, permittivity and Born charges with their ground state (7 atoms, 72 k-points, further k-points of its own for the field's response): 18 s on 16 vCPUs (AMD EPYC).", "Our DFT code, r²SCAN DFPT Γ-point phonons with their ground state (7 atoms, 392 k-points): 32 s on 16 vCPUs (AMD EPYC).", "pydefect, finite-size charge corrections, 23 runs: 2 to 9 s each on 4 vCPUs (AMD EPYC), summing to 67 s.", "Its runs, timed or not, include those on the perfect crystal, and the semilocal search for the defect's structures."]}}